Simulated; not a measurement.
{"formula": "Ag6Si2O7", "space_group": "C2/m", "property": "effective masses", "method": {"name": "r²SCAN without spin–orbit coupling or phonons, as the bare bands' conductivity masses, averaged over each edge's carriers at 300 K", "program": "The DFT code and BoltzTraP2 26.3.1"}, "notes": ["A carrier's mass is the harmonic mean over directions.", "The distance to the next band is the least at one k-point, among the states within 0.1 eV of the edge.", "The remaining notes are on the crystal's structure and ground state.", "r²SCAN puts Cu's and Ag's filled d levels too high, so such a compound's gap is typically 0.8 to 1.5 eV too narrow, and can close."], "caution": "Some of these results are doubtful; see the notes after them.", "structure": {"cell": {"a": 12.829, "b": 9.782, "c": 10.599, "beta": 105.9}, "sites": [["Ag", "4i", 0.4616, 0, 0.6298], ["Ag", "8j", 0.0065, 0.1529, 0.342], ["Ag", "8j", 0.0812, 0.3585, 0.1442], ["Ag", "8j", 0.1853, 0.1795, 0.8666], ["Ag", "8j", 0.2253, 0.3253, 0.6252], ["Si", "4i", 0.1052, 0, 0.1267], ["Si", "4i", 0.1997, 0, 0.6136], ["Si", "4i", 0.344, 0, 0.1244], ["O", "2a", 0, 0, 0], ["O", "4i", 0.2097, 0, 0.0651], ["O", "4i", 0.2482, 0, 0.7758], ["O", "4i", 0.2978, 0, 0.5423], ["O", "4i", 0.373, 0, 0.2842], ["O", "8j", 0.1103, 0.1363, 0.2144], ["O", "8j", 0.1131, 0.3613, 0.9307], ["O", "8j", 0.1253, 0.1367, 0.5665]], "relaxed_in": "r²SCAN", "starting_structure": "a measured one from the Crystallography Open Database"}, "values": {"electron_mass_mₑ": 0.54, "electron_masses_by_direction_mₑ": {"at 3° from a": 0.43, "along b": 0.56, "at 3° from the normal to the ab plane": 0.7}, "electron_density_of_states_mass_mₑ": 0.54, "effective_density_of_conduction_states_at_300_K_per_cm3": 9.8e+18, "conduction_bottom_at": "Γ", "distance_to_the_next_conduction_band_eV": 0.97, "hole_mass_mₑ": 2.1, "hole_masses_by_direction_mₑ": {"along b": 1.6, "at 16° from [101]": 1.9, "at 5° from [10−1]": 3.8}, "hole_density_of_states_mass_mₑ": 2.0, "effective_density_of_valence_states_at_300_K_per_cm3": 6.9e+19, "valence_top_at": "Γ", "distance_to_the_next_valence_band_eV": 0.11}, "ground_state": {"method": "r²SCAN", "program": "dft", "energy_above_hull_meV_per_atom": 23, "magnetic_order": "none"}, "notes_on_the_results": {"notes": ["The gap of these bands, 0.51 eV, is well under HSE06's with spin–orbit coupling, 1.45, so their edges may be other states than the real ones, or have other shapes."], "on_the_method": {"known_error": "These bands' gap is far from HSE06's, which our tests don't cover, and a light band's mass can then be off by a factor of two or more."}}, "run_times": {"this_property": ["r²SCAN single point with band energies, 5 runs (45 atoms, 45 k-points): from 30 s (bands at 30 k-points) to 3.0 min (bands at 320 k-points) on 16 vCPUs (AMD EPYC), summing to 9.6 min.", "BoltzTraP2, band interpolation and Boltzmann transport (45 atoms, 6 bands, 323 irreducible k-points): 4 s on 4 vCPUs (AMD EPYC).", "Together these used 2.6 vCPU-hours."]}}